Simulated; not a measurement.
{"material": "amorphous As₄₄Ge₁₆P₇Se₃₃", "nominal_atomic_percent": {"As": 44.0, "Ge": 16.0, "P": 7.0, "Se": 33.0}, "how_its_cells_were_made": "A learned potential (a NEP) cooled 6 melts of about 100 atoms (starting temperature 1200 K) at 0.7 K/ps, under 0.3 GPa, and another, PET-MAD, annealed them. VASP, in r²SCAN+rVV10 without spin, then relaxed each glass's atoms and volume at 0 K. The melts were cooled under a load, which was chosen to bring six trial glasses near their measured densities. So fast a quench leaves more disorder than a real glass has, and the composition may really crystallise or unmix.", "cell": "Number 4 of 6. One cell's values scatter about the glass's.", "atoms_in_the_cell": {"As": 45, "Ge": 16, "P": 7, "Se": 34}, "structure": {"method": "A learned potential's quench, last relaxed in r²SCAN+rVV10 by our DFT code.", "cubic_cell_side_angstrom": 13.942, "positions_angstrom": {"As": [[0.62, 5.55, 1.5], [9.94, 5.65, 6.24], [6.73, 0.79, 4.37], [3.41, 3.55, 10.17], [9.23, 9.6, 7.32], [6.77, 5.64, 1.2], [12.48, 9.7, 1.49], [13.04, 8.11, 13.6], [2.86, 1.13, 10.53], [6.48, 4.09, 4.94], [6.43, 5.27, 11.28], [8.46, 4.06, 0.29], [13.1, 10.06, 11.96], [6.38, 7.06, 7.98], [2.19, 0.19, 12.92], [13.17, 6.4, 6.92], [0.82, 8.23, 6.62], [9.57, 2.79, 3.48], [1.52, 8.24, 13.83], [3.06, 5.55, 1.32], [9.34, 9.3, 13.51], [0.16, 4.52, 5.49], [8.63, 3.94, 8.71], [12.36, 11.59, 13.82], [8.65, 4.1, 11.49], [1.05, 10.87, 3.53], [11.66, 7.02, 5.01], [6.04, 3.6, 2.54], [1.45, 10.55, 12.78], [4.38, 13.18, 9.74], [4.49, 11.06, 1.9], [10.04, 6.15, 11.75], [1.36, 1.34, 8.57], [4.3, 0.07, 7.4], [10.63, 5.16, 0.0], [2.32, 3.78, 6.51], [5.34, 10.57, 11.77], [9.45, 0.38, 11.14], [10.71, 6.79, 1.9], [3.7, 4.11, 3.25], [9.87, 11.71, 13.72], [4.74, 5.92, 4.58], [12.98, 13.61, 4.37], [5.61, 8.41, 12.95], [11.6, 5.78, 9.9]], "Ge": [[12.21, 1.55, 12.49], [7.51, 8.3, 9.77], [3.13, 3.7, 13.7], [8.43, 6.46, 2.78], [13.06, 0.99, 9.46], [8.29, 7.49, 6.47], [7.39, 1.78, 8.91], [11.17, 9.37, 5.85], [3.05, 10.02, 10.98], [1.78, 8.79, 2.33], [8.24, 11.02, 3.47], [6.51, 13.37, 6.45], [11.83, 1.13, 6.03], [12.86, 2.0, 2.24], [0.82, 8.54, 9.18], [4.49, 11.87, 4.2]], "P": [[4.94, 1.21, 0.62], [7.36, 7.32, 11.86], [2.72, 1.63, 0.76], [8.68, 4.81, 4.43], [6.55, 4.94, 8.9], [1.49, 3.67, 8.73], [10.25, 9.06, 1.7]], "Se": [[4.38, 0.33, 4.03], [8.26, 13.65, 8.01], [12.8, 3.1, 7.01], [13.1, 13.55, 11.42], [0.85, 6.92, 3.48], [10.49, 11.33, 4.6], [11.73, 3.86, 3.24], [3.12, 7.93, 9.87], [2.58, 11.11, 5.4], [7.12, 1.03, 11.21], [3.44, 5.89, 6.64], [13.68, 2.63, 0.09], [13.57, 6.73, 10.58], [9.37, 11.94, 11.41], [11.99, 2.9, 10.51], [13.17, 10.1, 6.9], [2.27, 12.1, 1.89], [7.16, 9.39, 0.63], [2.49, 11.74, 9.34], [6.53, 10.47, 9.7], [1.79, 4.27, 11.84], [5.24, 2.24, 7.86], [11.5, 0.07, 2.49], [7.56, 8.13, 4.28], [4.43, 13.33, 13.26], [4.16, 8.8, 2.63], [7.73, 13.37, 2.72], [11.77, 13.65, 7.96], [9.9, 8.54, 9.37], [9.54, 1.64, 5.63], [5.3, 2.95, 13.04], [10.06, 1.11, 13.39], [6.42, 11.13, 5.54], [0.69, 1.32, 3.63]]}}, "density": {"method": "The volume that VASP's r²SCAN+rVV10 gave after the learned potential's quench.", "known_error": "It was about 4% under the measured density in 32 chalcogenide glasses and films.", "g_per_cm3": 4.56}, "thermal_conductivity": {"method": "Calculated by the harmonic theory of Allen and Feldman, in r²SCAN+rVV10 without spin, by our plane-wave PAW DFT code. That relaxed the cell's atoms again at its volume, to 0.003 eV/Å, and found its force constants by perturbation theory, at 300 eV and Γ. They were interpolated to 4×4×4 wavevectors, with the long-ranged forces of the Born charges. A mode's diffusivity sums its couplings to the others by the heat flux, and we gave that sum's delta function a Gaussian's standard deviation of 0.44 meV, which is four spacings of the lower half of the modes. The modes have Bose–Einstein statistics, and the structure is frozen at every temperature. Anharmonicity, the long free paths of sound waves, any electrons' heat and a film's interfaces are left out.", "known_error": "It usually reads low, and it failed its check on changes. For about 35 chalcogenide glasses and films at room temperature, it gave a median of about 0.75 of the measured value, and 0.6 to 1.15 for eight in ten. Most bulk selenides read about 0.7, as did Ge₂Sb₂Te₅, the best-measured film, while one laboratory's films and two Te-rich glasses mostly read high. It followed the changes among bulk Ge–Ga–Se glasses, but among like tellurides it did worse than assuming none. Other temperatures are unchecked, and many such glasses soften or crystallise below 600 K.", "at_300_k_w_per_m_k": 0.167, "along_x_y_and_z_at_300_k_w_per_m_k": [0.158, 0.149, 0.193], "by_temperature_w_per_m_k": {"100 K": 0.15, "150 K": 0.159, "200 K": 0.163, "250 K": 0.166, "300 K": 0.167, "400 K": 0.168, "500 K": 0.169, "600 K": 0.169}}, "dielectric_response": {"method": "Perturbation theory in r²SCAN+rVV10 by our DFT code, on one shifted k-point, with the ions' part from the harmonic modes at Γ. One soft mode can dominate that part in a cell.", "known_error": "These weren't checked against measurements, and defect levels in a quenched cell's gap can inflate them. In 99 chalcogenide cells the electronic constant was a median 6% above that of a method in VASP, and the static one 9%. In this cell, the program warned that the k-points may be too few for this response.", "electronic_dielectric_constant": 11.7, "static_dielectric_constant": 16.7, "mean_born_charges_e": {"As": 0.34, "Ge": 2.22, "P": -0.08, "Se": -1.48}}, "run_times": ["r²SCAN+rVV10 relaxation, perturbation theory with a field and Allen–Feldman sums in our DFT code (102 atoms): 994 s on 16 vCPUs (AMD EPYC)."]}